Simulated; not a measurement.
{"formula": "C14H14O6", "space_group": "P-1", "property": "spin–orbit splittings at the band edges", "method": {"name": "r²SCAN with spin–orbit coupling", "program": "dft", "known_error": "In our tests on 11 semiconductors with no atom heavier than tellurium, r²SCAN's split-off energies were typically 5% under the measured ones (in Carrier and Wei, arXiv:cond-mat/0403409), while its gaps are usually too narrow, and its spin splittings have had only one test against measurement (Sakano et al., arXiv:1205.3005)."}, "notes": ["The bands, and so the gap, were made self-consistent with spin–orbit coupling, with no atom moved.", "The crystal has an inversion, which with time reversal keeps every level twofold, so no band's spins are split.", "Coordinates of k are in the reciprocal axes of the conventional cell."], "caution": "The crystal's structure or ground state is in some doubt; see the notes after the results.", "structure": {"cell": {"a": 5.803, "b": 9.004, "c": 11.874, "alpha": 98.86, "beta": 97.14, "gamma": 94.97}, "sites": [["C", "2i", 0.0076, 0.2785, 0.4234], ["C", "2i", 0.0577, 0.317, 0.0587], ["C", "2i", 0.0745, 0.8837, 0.1057], ["C", "2i", 0.106, 0.8052, -0.0027], ["C", "2i", 0.1287, 0.1569, 0.847], ["C", "2i", 0.151, 0.5185, 0.2163], ["C", "2i", 0.2415, 0.01, 0.158], ["C", "2i", 0.2381, 0.9952, 0.3678], ["C", "2i", 0.2529, 0.3562, 0.009], ["C", "2i", 0.2457, 0.2443, 0.4733], ["C", "2i", 0.2892, 0.2739, 0.9037], ["C", "2i", 0.2923, 0.0723, 0.2717], ["C", "2i", 0.3202, 0.3188, 0.5961], ["C", "2i", 0.4306, 0.2209, 0.3025], ["H", "2i", 0.0388, 0.7733, 0.6666], ["H", "2i", 0.007, 0.4003, 0.4283], ["H", "2i", 0.0779, 0.5586, 0.2938], ["H", "2i", 0.1212, 0.7628, 0.5261], ["H", "2i", 0.1457, 0.6049, 0.161], ["H", "2i", 0.1611, 0.0914, 0.7673], ["H", "2i", 0.1899, 0.2835, 0.648], ["H", "2i", 0.307, 0.782, 0.8776], ["H", "2i", 0.3302, 0.4938, 0.2386], ["H", "2i", 0.3321, 0.0662, 0.0988], ["H", "2i", 0.3341, 0.4414, 0.6019], ["H", "2i", 0.3813, 0.4472, 0.0538], ["H", "2i", 0.4475, 0.3012, 0.8678], ["H", "2i", 0.4888, 0.2845, 0.6273], ["O", "2i", 0.006, 0.3844, 0.1611], ["O", "2i", 0.2059, 0.8594, 0.3624], ["O", "2i", 0.2498, 0.0845, 0.4712], ["O", "2i", 0.294, 0.8464, 0.9509], ["O", "2i", 0.4229, 0.2969, 0.4084], ["O", "2i", 0.448, 0.7199, 0.7585]], "relaxed_in": "r²SCAN+rVV10", "starting_structure": "a measured one from the Crystallography Open Database"}, "values": {"r²SCAN_gap_without_the_coupling_eV": 1.72, "r²SCAN_gap_with_the_coupling_eV": 1.72, "valence_top_at": "zone-boundary point k = (0, 0, 0.5)", "conduction_bottom_at": "Γ", "valence_spin_splitting_meV": 0, "valence_spin_splitting_coefficient_α_eV_Å": 0, "conduction_spin_splitting_meV": 0, "conduction_spin_splitting_coefficient_α_eV_Å": 0}, "ground_state": {"method": "r²SCAN+rVV10", "program": "dft", "energy_above_hull_meV_per_atom": 226, "magnetic_order": "none"}, "notes_on_the_results": {"notes": ["Without the coupling, neither edge is a threefold level that lies clear of the other bands, so no split-off energy is given.", "The remaining notes are on the crystal's structure and ground state.", "Its volume ends 5% smaller than in the measured structure from which it began. The calculation leaves out thermal and zero-point expansion.", "In our tests on crystals of molecules, so narrow a gap in r²SCAN+rVV10 was typically 25 to 40% narrower than HSE06's, which may itself be too narrow."]}, "run_times": {"this_property": ["r²SCAN single point, 2 runs (68 atoms): 8 s (16 k-points) and 25 s (72 k-points) on 16 vCPUs.", "r²SCAN single point with band energies, 2 runs (68 atoms, 16 k-points): 13 s (bands at 29 k-points) and 21 s (bands at 86 k-points) on 16 vCPUs (AMD EPYC).", "r²SCAN+SOC single point with band energies (68 atoms, 16 k-points, with a search for the band edges over many further k-points): 19 s on 16 vCPUs (AMD EPYC).", "Together these used 23 vCPU-minutes."]}}